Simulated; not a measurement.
{"film": "Mo", "face": "Mo(110)", "precursor": "Mo(CH2CHCH2)4", "co_reactants": ["O2", "NH3"], "about": "A calculated cycle of thermal atomic layer deposition (ALD), in growth on one face of the film itself, so it says nothing of nucleation on another material. Its values are calculated, and use a measurement only where they say so. The precursor and the process may never have been tried, and volatility wasn't calculated. * marks an adsorbed species, (g) a gas and (s) a solid. Formulas show which atoms are joined, and no multiple bonds.", "caveat": "In rev-vdW-DF2's tests of this slab with Cl, CO and an adatom, a finer k-mesh than the energies' moved an energy of adsorption by up to 0.03 eV (1.5%), a wider cell (where the site was the same) by 0.02 eV (0.8%), and more held layers by 0.02 eV (0.9%), where the percentages are of those energies' mean size.", "series": ["Thermal ALD on Mo(110) with O2 and then NH3, in which the metal's precursor changes", "Thermal ALD on Mo(110) from Mo(CH2CHCH2)4, in which the co-reactant changes", "Thermal ALD from Mo(CH2CHCH2)4 and O2 and then NH3, in which the film or its face changes"], "conditions": "Mo(CH2CHCH2)4 at 10 Pa for 2 s, then O2 at 100 Pa for 10 s, then NH3 at 100 Pa for 10 s, each followed by 5 s in vacuum.", "method": {"slab": "The slab was cut from the crystal at rev-vdW-DF2's lattice (a = 3.149 Å), and is 6.7 Å thick, with its lowest 50% of atoms held.", "dft": "Plane-wave PAW DFT in our DFT code. Each adsorbed fragment and each step was calculated alone on a slab about 11 to 14 Å wide. Learned potentials proposed poses and paths, and rev-vdW-DF2 gave the structures and the adsorbates' harmonic vibrations. r²SCAN+rVV10, optB88-vdW and RPBE are single points on those. optB88-vdW is close kin to rev-vdW-DF2, so their agreement shows little. RPBE has no dispersion, and can leave a molecule unbound on those structures, which acts as a false barrier to its landing, so its kinetics means little for bulky precursors.", "network": "The steps were listed by rule: the loss of each ligand, the scissions of small fragments, chosen transfers of H and of ligands, and the ways to volatile products. A step outside that list may be faster. A metal complex or silane that any of our cycles doses is taken only in the pose in which it lands, even where a step makes it on the face. Some have a form that is lower by 0.2 to about 2 eV, so such a step can be far too slow. A larger ligand breaks down only by the one or two routes that a rough search with the learned potential PET-MAD found easiest, and takes H in one order. That choice matters: for one Ru precursor, adding other cycles' carbon fragments cut the growth 7 to 600 times, and the precursor's own deposition thousands of times.", "rates": "Harmonic transition-state theory, on the adsorbates' own modes less a saddle's lowest, with those under 50 cm⁻¹ raised to that, and ideal gases with their full entropy. There's no tunnelling, and equivalent paths count once. Diffusion and a molecule's landing in its adsorbed state are assumed to have no barrier. An atom joins or leaves a solid, with no barrier, as a bare adatom. On a flat face a lone one usually lies well above the solid, so the last ligand may leave more easily at a real step or island. A metal atom can also do so with one of the face's O, as at a kink, and in a further run with one halogen. Either can give etching, which may or may not be real. Where DFT's layers of a compound film's own elements, or of Al or Zn, gather into islands, atoms also pass straight between those and the solids, which can speed etching as well as growth, though a step's values are a lone adatom's. Other atoms first have to leave theirs.", "simulation": "Our own mean-field rate equations, with 15 sites a nm² and nothing fitted to measurements, ran from the clean face for up to 100 cycles. Residues can go on building up for thousands, so even a growth that isn't marked as still changing may later fall, or stop. By-products never return, one with a metal, Si or B but no C or H leaves no faster than its vapour pressure in that functional allows (where it isn't also a reactant, and the calculated solids and 100 Pa of O2 can make it up; RPBE's is often many powers of ten above the others', and can give false etching), and the face keeps its structure. In a cycle, residues stay on top and block the face, and a solid that their chemical potentials favour is only noted. The precursor was also run by itself, on the steps that all its cycles on this face share, and once more with its metal's carbides, nitrides, oxides and phosphides free to grow and one atomic layer of the film within reach. Any carbon of its own can also become graphite, with no barrier, in a third such run, and in no other. In those three its own O, and its N except on a nitride, are crowded as its other fragments are. No other solid has a surface of its own, so the model can miss the growth of an oxide that ends a real window. The cycles ended sooner only where they repeated exactly, or were very slow to integrate. Any others are marked as still changing if their deposit varied by over 5% plus 0.005 atoms a nm² in the last 30, unless they swing. A swing's mean can depend on the time steps. Bare foreign adatoms that are under 1e-20 a site name no solid, unless the face also holds islands of them, or bare carbon chains.", "crowding": "A fragment's binding weakens as in DFT's layers of it, or of one with the same two or more atoms other than H, and steeply beyond the densest, which a small cell can make too sharp for a large ligand. Any other, and NH3, is raised by the layer's spreading pressure times its van der Waals footprint, and if it's volatile by at most its binding. Any attraction in DFT's layers is left out, unless single atoms gather into islands. A gas with a calculated vapour pressure counts as volatile above 1e-4 Pa, a sharp switch that can itself start or stop the growth. Only this cycle's own layers lend their curves, so another cycle on this face may crowd the same fragment differently. A molecule that may lie on top of the layer takes almost no room, so one that evaporates slowly can pile up past a layer. A metal complex's saddle is raised as its reactants are, and any other by the mean of its two sides. There are no hydrogen bonds between unlike species, so NH3 and H2O are hindered too much. In 5678 of our rev-vdW-DF2 calculations of a fragment or a saddle in a layer of another, made after this rule was chosen, the mean rise was 0.52 eV, and 0.80 eV by this rule, whose mean error was 0.50 eV (77% of the rises' mean size). 40% of those layers were of O, CO, Cl or F, and 75% on pure metals. A full layer can jam, since a step's products need their whole size in it, which can give a false lack of growth. Growth can be very sensitive to those sizes: making one residue 7% smaller cut one cycle's a hundredfold, and giving fragments that differ only in H their own sizes, in place of one, moved some onsets by over 200 K, in several functionals alike. The model also assumes that H crowds only H, that bare metal atoms crowd only each other, that a co-reactant's own O, N, halogen, Si, B, Al or Zn species crowd only each other (but for O beside a halide or oxide precursor), and that all the rest crowd each other. In DFT's layers those groups do crowd each other. The assumption stands in for a real layer's defects and for reactions on top of it, so the groups' amounts can add up to more than a real face holds. One further run has a single group. Where a layer was calculated in two cells, and its lone fragment binds more strongly in the wider one than in the narrower, that gain is left out, as is any smaller repulsion."}, "checks_against_measurements": ["This model missed our pass mark against published processes (70% of each outcome right, and temperatures within 50 K, better than guessing their median and 75% in order). So did an earlier version, whose cases guided its changes. It ran at its own doses, on flat faces, and is fitted to no case, but wasn't built blind to any. Growth counted, self-limited or not, at any temperature that the paper tried, unless one foreign solid stayed favoured. The figures are rev-vdW-DF2's. Its new cases are too few for a pass. Of 6 processes that grew the metal, it grew it in 3, but all of those are just old cases with one more dose. In 6 that grew an oxide or a nitride, it grew no metal, but nothing else either. For 7 precursors, its temperatures of decomposition were a mean 219 K from the published ones (42% of the absolute temperature; +162 K with its sign), or 120 K (23%; +40 K) if their carbon can become graphite, against 85 K for guessing their median. Many of the published ones are only upper bounds, and one is disputed. On the old cases, which are no test of the changes, it grew the metal in 19 of the 24 that did (RPBE in 4, and rev-vdW-DF2 in 2 if every adsorbate crowds every other), and wrongly in 3 of the 11 that didn't. It was off by 78 K (16%; +58 K) in 18 lowest reported temperatures of growth, against 47 K for guessing, and by 267 K (50%; +255 K) in 8 of decomposition, or 126 K (24%; +37 K) with graphite, against 86 K. Temperatures outside 50 to 650 °C count as those ends, and without graphite 9 of the 15 precursors didn't decompose below 650 °C. Most of the processes that grew the metal burn the ligands of Ru, Rh or Ir, and none confirms the model's growth from a chloride, or of a silicide or an aluminide.", "Against the tabulated enthalpies of 26 whole reactions of 12 precursors (halides, carbonyls and RuO₄), for each molecule of precursor, the mean absolute error was 1.57 eV (47% of the mean size) in rev-vdW-DF2, 1.59 (47%) in r²SCAN+rVV10, 1.94 (57%) in optB88-vdW and 1.76 (52%) in RPBE. Every one was too far uphill in every method, so the methods' spread doesn't show this error. VASP repeated three of them in all but RPBE, and was a further 0.05 to 0.36 eV uphill (2% to 13% of the error). In rev-vdW-DF2, 93 differences between them of over 0.3 eV (5.1 on average) were 15% off, and 95% had the right sign. So rev-vdW-DF2 missed our pass mark (0.5 eV and 15%). For 3 that burn two precursors' ligands, the mean absolute error was 5.53 eV (8.9% of the mean size) in rev-vdW-DF2, 4.46 (7.1%) in r²SCAN+rVV10, 5.67 (9.1%) in optB88-vdW and 4.88 (7.8%) in RPBE. So rev-vdW-DF2 missed our pass mark (the same).", "Against 15 barriers of small molecules on Ru, Rh, Ir and NiAl, derived from measurements (three are those of functionals that match molecular beams, one of them RPBE), the mean absolute error was 0.41 eV (46% of the mean size) in rev-vdW-DF2, 0.50 (55%) in r²SCAN+rVV10, 0.35 (39%) in optB88-vdW and 0.16 (18%) in RPBE. On average rev-vdW-DF2 put the 7 from the gas 0.56 eV (77%) too low, the 5 splittings on the surface 0.29 eV (31%) too low and the 3 recombinations 0.28 eV (22%) too high. In rev-vdW-DF2, 29 differences between them of over 0.2 eV (0.87 on average) were 58% off, and 86% had the right sign. So rev-vdW-DF2 missed our pass mark (0.2 eV and 25%, with differences under 50% off and 85% right in sign). RPBE met it. Trends between faces are barely tested. No measured case had a halogen, a precursor or a large ligand, or was on Mo or a silicide.", "Against 9 binding energies of H, O and small molecules on Ru, Rh and Ir, derived from measurements, the mean absolute error was 0.33 eV (29% of the mean size) in rev-vdW-DF2, 0.49 (43%) in r²SCAN+rVV10, 0.33 (29%) in optB88-vdW and 0.29 (25%) in RPBE. In rev-vdW-DF2, all of them were too strong. RPBE's error is mostly that of NH₃ and two alkanes, which it binds too weakly or not at all. In rev-vdW-DF2, 7 differences between them of over 0.2 eV (0.61 on average) were 25% off, and 100% had the right sign. So rev-vdW-DF2 missed our pass mark (0.2 eV and 25%, with differences under 50% off and 85% right in sign). Trends between faces are barely tested. No measured case had a halogen, a precursor or a large ligand, or was on Mo or a compound."], "this_network": {"fragments": 69, "steps": {"with a saddle": 126, "with no saddle on their lowest proposed path": 2, "with an estimated top": 8, "left out for want of a value": 2}, "layers": 17, "left_out": ["Mo(CH2CHCH2)2* + H* → Mo(CH2CHCH2)* + CH3CHCH2*", "Mo(CH2CHCH2)2* + O* → Mo(CH2CHCH2)(CH2CHCH)* + OH*"]}, "how_steps_are_given": "Each functional's list is the reaction energy and the barrier (electronic, in eV), and log10 of the rate constant per second at 200, 300 and 400 °C. All are for the bare face, and count from reactants that lie apart, so crowding changes them. A rate is the constant times each reactant's coverage, and a landing's is for one site at its dose's pressure. The bonds and the prefactor are rev-vdW-DF2's, and the prefactor goes with the electronic barrier at 300 °C. The lists of fastest steps rank only scissions, chosen transfers and desorption, and not additions or most other reverse steps, which may be faster.", "cycle": {"simulation": "rev-vdW-DF2's at 400 °C", "outcome": "self-limited growth", "its last cycle's balance for each Mo atom, to two figures, without traces but with side reactions, which an endless supply of gas can make huge": "Mo(CH2CHCH2)4(g) + 12 O2(g) → Mo(s) + 12 CO2(g) + 0.23 CO(g) + 10 H2(g)", "route": "One closed route along that cycle's net flows, for one unit of Mo. Others run beside it, so its net reaction needn't be the balance. On balance this route takes up no NH3.", "net": {"reaction": "Mo(CH2CHCH2)4(g) + 12 O2(g) → Mo(s) + 12 CO2(g) + 10 H2(g)", "electronic energy, and free energy at 200, 300 and 400 °C with each gas at 1 bar, in eV": {"rev-vdW-DF2": [-47.84, -54.41, -55.47, -56.56], "r²SCAN+rVV10": [-46.57, -53.14, -54.2, -55.29], "optB88-vdW": [-48.01, -54.58, -55.64, -56.73], "RPBE": [-47.94, -54.51, -55.57, -56.66]}, "agreement": "The functionals agree on the sign at 300 °C, where they differ by up to 1.44 eV, or 3% of its mean size.", "by_other_methods": {"about": "Enthalpy at 298 K, partly from measurement. The gases and the solid's free atoms are in each method, in Gaussians, with rev-vdW-DF2's vibrations. The atoms condense by their elements' measured enthalpies of sublimation (CRC Handbook, 2000), and a compound forms from its elements in rev-vdW-DF2. It has no spin–orbit coupling, whose lowering of a heavy atom would put deposition further downhill. No rate or simulation uses it. Against the tabulated enthalpies of 12 reductions of gaseous halides and oxides by H₂, the mean absolute error was 0.46 eV (20% of the mean size) in ωB97M-V, 0.55 (23%) in ωB97M(2) and 0.35 (15%) in CCSD(T). So ωB97M-V missed our pass mark (0.5 eV and 15%). On the 26 reactions by which the slabs' methods were checked, the mean absolute error was 0.72 eV (21% of the mean size) in ωB97M-V, 0.85 (25%) in ωB97M(2) and 0.32 (9.4%) in CCSD(T). On the 3 that burn ligands, the mean absolute error was 1.68 eV (2.7% of the mean size) in ωB97M-V, 1.68 (2.7%) in ωB97M(2) and 0.32 (2.1%) in CCSD(T) (on the 1 that gave a value). No scored case had Rh or Ir.", "enthalpy_at_25_°C_eV": {"CCSD(T)": -51.82, "ωB97M-V": -51.31, "ωB97M(2)": -51.05}}}, "doses": [{"dose": "Mo(CH2CHCH2)4", "sum": "Mo(CH2CHCH2)4(g) → Mo(s) + 10 H2(g) + 6 C2*", "steps": [{"step": "Mo(CH2CHCH2)4(g) → Mo(CH2CHCH2)4*", "rev-vdW-DF2": [-2.42, 0.0, 3.7, 3.7, 3.6], "r²SCAN+rVV10": [-2.95, 0.0, 3.7, 3.7, 3.6], "optB88-vdW": [-2.16, 0.0, 3.7, 3.7, 3.6], "RPBE": [-0.26, 0.0, 3.7, 3.7, 3.6]}, {"step": "Mo(CH2CHCH2)4* → Mo(CH2CHCH2)3(CH2CHCH)* + H*", "rev-vdW-DF2": [-4.42, 0.53, 7.9, 8.7, 9.4], "r²SCAN+rVV10": [-4.67, 0.66, 6.5, 7.6, 8.4], "optB88-vdW": [-4.1, 0.61, 7.1, 8.1, 8.8], "RPBE": [-3.17, 0.92, 3.7, 5.3, 6.4], "bonds_at_the_saddle": "C–H 1.31 Å", "log10_prefactor": 13.4}, {"step": "Mo(CH2CHCH2)3(CH2CHCH)* → Mo(CH2CHCH2)3* + CH2CHCH*", "note": "Its top isn't a converged saddle, but is held where a learned potential's was.", "rev-vdW-DF2": [-0.34, 1.57, -2.0, 0.9, 3.0], "r²SCAN+rVV10": [-0.36, 1.68, -3.2, 0.0, 2.2], "optB88-vdW": [-0.35, 1.44, -0.6, 2.1, 4.0], "RPBE": [-0.66, 1.12, 2.8, 4.9, 6.4], "log10_prefactor": 14.7}, {"step": "Mo(CH2CHCH2)3* → Mo(CH2CHCH2)2* + CH2CHCH2*", "rev-vdW-DF2": [-1.26, 0.07, 12.2, 12.3, 12.4], "r²SCAN+rVV10": [-1.43, 0.07, 12.2, 12.3, 12.4], "optB88-vdW": [-1.13, 0.08, 12.1, 12.2, 12.3], "RPBE": [-1.07, 0.09, 12.0, 12.1, 12.2], "bonds_at_the_saddle": "Mo–C 2.65 Å", "log10_prefactor": 12.9}, {"step": "Mo(CH2CHCH2)2* → Mo(CH2CHCH2)(CH2CHCH)* + H*", "rev-vdW-DF2": [-0.03, 0.62, 7.9, 8.9, 9.6], "r²SCAN+rVV10": [-0.04, 0.68, 7.3, 8.4, 9.1], "optB88-vdW": [-0.09, 0.65, 7.6, 8.7, 9.4], "RPBE": [-0.26, 0.66, 7.5, 8.6, 9.3], "bonds_at_the_saddle": "C–H 1.68 Å", "log10_prefactor": 14.3}, {"step": "Mo(CH2CHCH2)(CH2CHCH)* → Mo(CH2CHCH2)* + CH2CHCH*", "rev-vdW-DF2": [-0.05, 0.9, 3.7, 5.3, 6.4], "r²SCAN+rVV10": [-0.03, 0.95, 3.2, 4.9, 6.1], "optB88-vdW": [-0.02, 0.9, 3.7, 5.3, 6.4], "RPBE": [0.09, 1.02, 2.5, 4.3, 5.6], "bonds_at_the_saddle": "Mo–C 3.18 Å", "log10_prefactor": 13.2}, {"step": "CH2CHCH2* → CH2CHCH* + H*", "times": "2", "rev-vdW-DF2": [-0.37, 0.53, 9.2, 10.0, 10.6], "r²SCAN+rVV10": [-0.41, 0.58, 8.7, 9.6, 10.3], "optB88-vdW": [-0.37, 0.54, 9.1, 9.9, 10.5], "RPBE": [-0.35, 0.57, 8.9, 9.7, 10.4], "bonds_at_the_saddle": "C–H 1.76 Å", "log10_prefactor": 14.7}, {"step": "CH2CHCH* → CHCHCH* + H*", "times": "4", "rev-vdW-DF2": [-0.43, 0.39, 10.3, 10.8, 11.2], "r²SCAN+rVV10": [-0.51, 0.4, 10.2, 10.7, 11.1], "optB88-vdW": [-0.37, 0.41, 10.0, 10.6, 11.0], "RPBE": [-0.35, 0.4, 10.1, 10.7, 11.1], "bonds_at_the_saddle": "C–H 1.53 Å", "log10_prefactor": 14.2}, {"step": "CHCHCH* → C2H2* + CH*", "times": "4", "rev-vdW-DF2": [-1.16, 0.17, 11.2, 11.5, 11.7], "r²SCAN+rVV10": [-1.32, 0.15, 11.5, 11.8, 11.9], "optB88-vdW": [-1.18, 0.18, 11.1, 11.5, 11.7], "RPBE": [-1.22, 0.16, 11.4, 11.6, 11.9], "bonds_at_the_saddle": "C–C 1.84 Å", "log10_prefactor": 13.1}, {"step": "C2H2* → CHC* + H*", "times": "4", "rev-vdW-DF2": [-0.03, 1.07, 3.5, 5.3, 6.5], "r²SCAN+rVV10": [-0.08, 1.12, 3.0, 4.8, 6.1], "optB88-vdW": [-0.01, 1.1, 3.2, 5.0, 6.3], "RPBE": [0.01, 1.12, 3.0, 4.9, 6.2], "bonds_at_the_saddle": "C–H 1.69 Å", "log10_prefactor": 14.7}, {"step": "CHC* → C2* + H*", "times": "4", "rev-vdW-DF2": [-0.15, 1.0, 3.8, 5.5, 6.6], "r²SCAN+rVV10": [-0.21, 1.02, 3.6, 5.3, 6.5], "optB88-vdW": [-0.14, 1.05, 3.3, 5.1, 6.3], "RPBE": [-0.1, 1.05, 3.3, 5.0, 6.3], "bonds_at_the_saddle": "C–H 1.39 Å", "log10_prefactor": 14.3}, {"step": "CH* → C* + H*", "times": "4", "rev-vdW-DF2": [-0.01, 1.11, 2.3, 4.2, 5.5], "r²SCAN+rVV10": [-0.03, 1.18, 1.5, 3.5, 4.9], "optB88-vdW": [0.04, 1.17, 1.6, 3.6, 5.0], "RPBE": [0.16, 1.24, 0.9, 3.0, 4.5], "bonds_at_the_saddle": "C–H 1.53 Å", "log10_prefactor": 13.9}, {"step": "2 C* → C2*", "times": "2", "rev-vdW-DF2": [-0.13, 1.65, -4.3, -1.3, 0.9], "r²SCAN+rVV10": [-0.1, 1.72, -5.0, -1.9, 0.4], "optB88-vdW": [-0.21, 1.57, -3.5, -0.6, 1.4], "RPBE": [-0.35, 1.39, -1.5, 1.1, 2.8], "bonds_at_the_saddle": "C–C 2.06 Å", "log10_prefactor": 13.2}, {"step": "2 H* → H2*, with no saddle by assumption", "times": "10", "note": "Many starts of H2* fell apart as they relaxed on the learned potential PET-MAD, so the simulation lets it split and rejoin with no saddle, beside any path that has one. DFT didn't test that.", "reaction_energy_eV": {"rev-vdW-DF2": 1.01, "r²SCAN+rVV10": 1.13, "optB88-vdW": 0.99, "RPBE": 0.95}}, {"step": "H2* → H2(g)", "times": "10", "rev-vdW-DF2": [0.4, 0.4, 10.5, 11.1, 11.6], "r²SCAN+rVV10": [0.49, 0.49, 9.5, 10.3, 10.9], "optB88-vdW": [0.35, 0.35, 11.0, 11.6, 11.9], "RPBE": [0.21, 0.21, 12.6, 12.8, 13.0], "log10_prefactor": 14.7}, {"step": "MoO(CH2CHCH2)* → MoO* + CH2CHCH2*", "note": "Its lowest proposed path had no saddle. Any further barrier is the height of a pose on that path over the lowest one.", "rev-vdW-DF2": [0.42, 1.17, -0.1, 2.1, 3.6], "r²SCAN+rVV10": [0.42, 1.26, -1.0, 1.3, 3.0], "optB88-vdW": [0.45, 1.18, -0.2, 2.0, 3.5], "RPBE": [0.53, 1.29, -1.3, 1.1, 2.8], "log10_prefactor": 12.4}, {"step": "MoO* → Mo(s) + O*, as at a kink, with no saddle by assumption", "reaction_energy_eV": {"rev-vdW-DF2": -1.58, "r²SCAN+rVV10": -1.63, "optB88-vdW": -1.51, "RPBE": -1.52}}, {"step": "Mo(CH2CHCH2)* + O* → MoO(CH2CHCH2)*", "rev-vdW-DF2": [-0.08, 0.78, 4.7, 6.2, 7.3], "r²SCAN+rVV10": [-0.11, 0.81, 4.4, 6.0, 7.1], "optB88-vdW": [-0.12, 0.72, 5.4, 6.8, 7.8], "RPBE": [-0.2, 0.62, 6.5, 7.7, 8.6], "bonds_at_the_saddle": "Mo–O 2.81 Å", "log10_prefactor": 13.1}]}, {"dose": "O2", "sum": "12 O2(g) + 6 C2* → 12 CO2(g)", "steps": [{"step": "O2(g) → O2*", "times": "12", "rev-vdW-DF2": [-1.65, 0.0, 5.2, 5.1, 5.1], "r²SCAN+rVV10": [-1.42, 0.0, 5.2, 5.1, 5.1], "optB88-vdW": [-1.7, 0.0, 5.2, 5.1, 5.1], "RPBE": [-1.24, 0.0, 5.2, 5.1, 5.1]}, {"step": "O2* → 2 O*, with no saddle by assumption", "times": "12", "note": "Many starts of O2* fell apart as they relaxed on the learned potential PET-MAD, so the simulation lets it split and rejoin with no saddle, beside any path that has one. DFT didn't test that.", "reaction_energy_eV": {"rev-vdW-DF2": -6.85, "r²SCAN+rVV10": -7.38, "optB88-vdW": -6.89, "RPBE": -6.29}}, {"step": "C2* + O* → CCO*", "times": "6", "rev-vdW-DF2": [2.17, 2.7, -15.2, -10.2, -6.7], "r²SCAN+rVV10": [2.36, 2.87, -17.0, -11.7, -8.0], "optB88-vdW": [2.22, 2.74, -15.7, -10.6, -7.0], "RPBE": [1.98, 2.7, -15.2, -10.2, -6.7], "bonds_at_the_saddle": "C–O 1.58 Å", "log10_prefactor": 13.5}, {"step": "CCO* → CO* + C*", "times": "6", "rev-vdW-DF2": [-0.3, 0.84, 4.9, 6.4, 7.5], "r²SCAN+rVV10": [-0.37, 0.89, 4.4, 6.1, 7.2], "optB88-vdW": [-0.3, 0.79, 5.4, 6.9, 7.9], "RPBE": [-0.23, 0.64, 7.0, 8.2, 9.1], "bonds_at_the_saddle": "C–C 1.78 Å", "log10_prefactor": 13.9}, {"step": "C* + O* → CO*", "times": "6", "rev-vdW-DF2": [1.73, 2.56, -13.8, -9.0, -5.7], "r²SCAN+rVV10": [1.88, 2.79, -16.1, -11.0, -7.4], "optB88-vdW": [1.71, 2.54, -13.5, -8.8, -5.5], "RPBE": [1.4, 2.42, -12.3, -7.8, -4.7], "bonds_at_the_saddle": "C–O 1.88 Å", "log10_prefactor": 13.5}, {"step": "CO* + O* → CO2*", "times": "12", "rev-vdW-DF2": [1.47, 1.74, -5.9, -2.7, -0.4], "r²SCAN+rVV10": [1.56, 1.86, -7.2, -3.8, -1.3], "optB88-vdW": [1.51, 1.76, -6.1, -2.8, -0.5], "RPBE": [1.58, 1.77, -6.2, -2.9, -0.6], "bonds_at_the_saddle": "C–O 1.66 Å", "log10_prefactor": 12.6}, {"step": "CO2* → CO2(g)", "times": "12", "rev-vdW-DF2": [1.55, 1.55, 0.1, 3.0, 5.0], "r²SCAN+rVV10": [1.77, 1.77, -2.2, 1.0, 3.3], "optB88-vdW": [1.54, 1.54, 0.2, 3.1, 5.1], "RPBE": [0.58, 0.58, 10.5, 11.6, 12.3], "log10_prefactor": 16.7}]}]}, "competing_reactions": {"fastest_steps_of_each_reactant_and_ligand": {"Mo(CH2CHCH2)4*": [{"step": "Mo(CH2CHCH2)4* → Mo(CH2CHCH2)3(CH2CHCH)* + H*", "values": "as above"}, {"step": "Mo(CH2CHCH2)4* → Mo(CH2CHCH2)3* + CH2CHCH2*", "rev-vdW-DF2": [-4.38, 0.66, 5.3, 6.6, 7.6], "r²SCAN+rVV10": [-4.62, 0.64, 5.5, 6.8, 7.8], "optB88-vdW": [-4.08, 0.55, 6.5, 7.6, 8.4], "RPBE": [-3.48, 0.44, 7.7, 8.6, 9.3], "bonds_at_the_saddle": "Mo–C 2.67 Å", "log10_prefactor": 12.5}, {"step": "Mo(CH2CHCH2)4* + O* → Mo(CH2CHCH2)3(CH2CHCH)* + OH*", "rev-vdW-DF2": [-3.3, 1.22, -0.8, 1.5, 3.0], "r²SCAN+rVV10": [-3.5, 1.38, -2.5, 0.0, 1.8], "optB88-vdW": [-2.99, 1.28, -1.4, 0.9, 2.6], "RPBE": [-2.06, 1.51, -3.8, -1.1, 0.9], "bonds_at_the_saddle": "C–H 1.53 Å, H–O 1.24 Å", "log10_prefactor": 12.2}, {"step": "Mo(CH2CHCH2)4* → Mo(CH2CHCH2)4(g)", "rev-vdW-DF2": [2.42, 2.42, -12.2, -7.2, -3.6], "r²SCAN+rVV10": [2.95, 2.95, -17.9, -11.8, -7.6], "optB88-vdW": [2.16, 2.16, -9.5, -4.9, -1.7], "RPBE": [0.26, 0.26, 10.7, 11.8, 12.5], "log10_prefactor": 14.1}], "O2*": [{"step": "O2* → 2 O*", "rev-vdW-DF2": [-6.85, 0.08, 11.6, 11.7, 11.8], "r²SCAN+rVV10": [-7.38, 0.05, 11.9, 12.0, 12.1], "optB88-vdW": [-6.89, 0.08, 11.6, 11.8, 11.9], "RPBE": [-6.29, 0.14, 11.0, 11.2, 11.4], "bonds_at_the_saddle": "O–O 1.30 Å", "log10_prefactor": 12.4}, {"step": "O2* → O2(g)", "rev-vdW-DF2": [1.65, 1.65, -1.2, 1.7, 3.7], "r²SCAN+rVV10": [1.42, 1.42, 1.2, 3.7, 5.4], "optB88-vdW": [1.7, 1.7, -1.8, 1.2, 3.3], "RPBE": [1.24, 1.24, 3.1, 5.3, 6.8], "log10_prefactor": 16.2}], "NH3*": [{"step": "NH3* + N* → NH2* + NH*", "rev-vdW-DF2": [-0.63, 0.58, 7.3, 8.1, 8.7], "r²SCAN+rVV10": [-0.65, 0.62, 7.0, 7.8, 8.4], "optB88-vdW": [-0.62, 0.6, 7.1, 7.9, 8.5], "RPBE": [-0.45, 0.7, 6.1, 7.1, 7.8], "bonds_at_the_saddle": "N–H 1.22 Å, N–H 1.45 Å", "log10_prefactor": 13.2}, {"step": "NH3* → NH2* + H*", "rev-vdW-DF2": [-0.83, 0.76, 5.8, 6.9, 7.7], "r²SCAN+rVV10": [-0.9, 0.78, 5.7, 6.8, 7.6], "optB88-vdW": [-0.82, 0.82, 5.2, 6.4, 7.3], "RPBE": [-0.65, 0.92, 4.1, 5.5, 6.5], "bonds_at_the_saddle": "N–H 1.33 Å", "log10_prefactor": 13.6}, {"step": "NH3* → NH3(g)", "rev-vdW-DF2": [1.12, 1.12, 4.3, 6.2, 7.5], "r²SCAN+rVV10": [1.21, 1.21, 3.3, 5.4, 6.8], "optB88-vdW": [1.12, 1.12, 4.3, 6.2, 7.4], "RPBE": [0.67, 0.67, 9.1, 10.2, 10.8], "log10_prefactor": 16.0}], "CH2CHCH2*": [{"step": "CH2CHCH2* → CH2CHCH* + H*", "values": "as above"}, {"step": "CH2CHCH2* + O* → CH2CHCH* + OH*", "rev-vdW-DF2": [0.74, 1.36, -0.3, 2.0, 3.7], "r²SCAN+rVV10": [0.76, 1.41, -0.9, 1.5, 3.3], "optB88-vdW": [0.75, 1.43, -1.1, 1.4, 3.2], "RPBE": [0.76, 1.41, -0.9, 1.6, 3.3], "bonds_at_the_saddle": "C–H 1.55 Å, H–O 1.22 Å", "log10_prefactor": 14.0}]}, "the_precursor_alone": {"about": "One dose and purge of the precursor on the clean face at 400 °C, in rev-vdW-DF2's simulation.", "gases_given_off_less_taken_up_per_nm2": {"H2(g)": 12, "Mo(CH2CHCH2)4(g)": -1.2}, "left_on_each_nm2": {"C2*": 6.6, "C*": 0.89}, "one_of_its_routes": "Mo(CH2CHCH2)4(g) → Mo(s) + 10 H2(g) + 6 C2*", "steps": [{"step": "Mo(CH2CHCH2)4(g) → Mo(CH2CHCH2)4*", "values": "as above"}, {"step": "Mo(CH2CHCH2)4* → Mo(CH2CHCH2)3(CH2CHCH)* + H*", "values": "as above"}, {"step": "Mo(CH2CHCH2)3(CH2CHCH)* → Mo(CH2CHCH2)3* + CH2CHCH*", "values": "as above"}, {"step": "Mo(CH2CHCH2)3* → Mo(CH2CHCH2)2* + CH2CHCH2*", "values": "as above"}, {"step": "Mo(CH2CHCH2)2* → Mo(CH2CHCH2)(CH2CHCH)* + H*", "values": "as above"}, {"step": "Mo(CH2CHCH2)(CH2CHCH)* → Mo(CH2CHCH2)* + CH2CHCH*", "values": "as above"}, {"step": "Mo(CH2CHCH2)* → Mo* + CH2CHCH2*", "rev-vdW-DF2": [-0.13, 0.54, 6.8, 7.8, 8.5], "r²SCAN+rVV10": [-0.14, 0.53, 6.8, 7.8, 8.5], "optB88-vdW": [-0.15, 0.51, 7.0, 8.0, 8.6], "RPBE": [-0.2, 0.51, 7.0, 8.0, 8.6], "bonds_at_the_saddle": "Mo–C 3.01 Å", "log10_prefactor": 12.5}, {"step": "CH2CHCH2* → CH2CHCH* + H*", "times": "2", "values": "as above"}, {"step": "CH2CHCH* → CHCHCH* + H*", "times": "4", "values": "as above"}, {"step": "CHCHCH* → C2H2* + CH*", "times": "4", "values": "as above"}, {"step": "C2H2* → CHC* + H*", "times": "4", "values": "as above"}, {"step": "CHC* → C2* + H*", "times": "4", "values": "as above"}, {"step": "CH* → C* + H*", "times": "4", "values": "as above"}, {"step": "2 C* → C2*", "times": "2", "values": "as above"}, {"step": "2 H* → H2*, with no saddle by assumption", "times": "10", "values": "as above"}, {"step": "H2* → H2(g)", "times": "10", "values": "as above"}, {"step": "Mo* → Mo(s)", "reaction_energy_eV": {"rev-vdW-DF2": -1.12, "r²SCAN+rVV10": -1.18, "optB88-vdW": -1.03, "RPBE": -0.99}}]}, "by_thermodynamics": {"about": "Each reactant's most favourable overall reaction by itself or with the film, whatever its rate, among the calculated solids and this network's gases, by rev-vdW-DF2's free energy at 300 °C.", "Mo(CH2CHCH2)4": {"reaction": "23 Mo(s) + Mo(CH2CHCH2)4(g) → 12 Mo2C(s) + 10 H2(g)", "electronic energy, and free energy at 200, 300 and 400 °C with each gas at 1 bar, in eV": {"rev-vdW-DF2": [-7.78, -15.34, -16.41, -17.52], "r²SCAN+rVV10": [-6.24, -13.8, -14.87, -15.99], "optB88-vdW": [-7.06, -14.62, -15.69, -16.8], "RPBE": [-4.87, -12.42, -13.49, -14.61]}, "agreement": "The functionals agree on the sign at 300 °C, where they differ by up to 2.92 eV, or 19% of its mean size."}, "O2": {"reaction": "Mo(s) + O2(g) → MoO2(s)", "electronic energy, and free energy at 200, 300 and 400 °C with each gas at 1 bar, in eV": {"rev-vdW-DF2": [-6.27, -5.32, -5.13, -4.94], "r²SCAN+rVV10": [-6.48, -5.53, -5.34, -5.15], "optB88-vdW": [-6.56, -5.61, -5.42, -5.23], "RPBE": [-5.19, -4.23, -4.04, -3.86]}, "agreement": "The functionals agree on the sign at 300 °C, where they differ by up to 1.38 eV, or 28% of its mean size."}, "NH3": {"reaction": "2 Mo(s) + NH3(g) → Mo2N(s) + 3/2 H2(g)", "electronic energy, and free energy at 200, 300 and 400 °C with each gas at 1 bar, in eV": {"rev-vdW-DF2": [-0.29, -0.78, -0.82, -0.86], "r²SCAN+rVV10": [-0.12, -0.61, -0.64, -0.69], "optB88-vdW": [-0.35, -0.84, -0.88, -0.92], "RPBE": [0.37, -0.12, -0.16, -0.2]}, "agreement": "The functionals agree on the sign at 300 °C, where they differ by up to 0.72 eV, or 115% of its mean size."}}, "decomposition_in_the_gas": {"method": "Single points in Gaussian bases in our DFT code, on PBE0-D3(BJ) structures, for the single steps that a search with the learned potential OrbMol-v2 found likeliest. Saddles have transition-state theory's rates, and bonds that break without one a ceiling, from rejoining at every collision. The rates are for 10 Pa of the vapour in 100 Pa of N2, and are forward ones alone, so less is lost where the products rejoin. Surfaces, chains and routes of several steps aren't counted, and can be far faster. Against 5 measured rates of silanes' and aluminium alkyls' eliminations at high pressure, the rates were off by a mean factor of 18.1 in ωB97M-V, 19.8 in PBE0-D3(BJ) and 86.0 in r²SCAN-D4. As free-energy barriers, in ωB97M-V, 8 differences between them of over 0.2 eV (0.68 on average) were 29% off, and 100% had the right sign. So ωB97M-V missed our pass mark (tenfold, with differences under 50% off and 85% right in sign). No transition metal's rate was checked, nor the slowing at low pressure. These rates aren't in the simulation.", "Mo(CH2CHCH2)4": {"fastest_at_400_°C": "Mo(CH2CHCH2)4 → Mo(CH2CHCH2)3 + CH2CHCH2", "doubts": ["Some of these results are doubtful; see the notes after them."], "log10 of a ceiling on the calculated channels' forward rate per second at 200, 300 and 400 °C": {"ωB97M-V": [0.5, 4.2, 6.1], "PBE0-D3(BJ)": [1.8, 5.1, 6.3], "r²SCAN-D4": [3.1, 5.7, 6.5], "ωB97M(2)": [-4.4, 0.2, 3.4], "CCSD(T)": [-3.0, 1.3, 4.3]}, "notes_on_the_results": {"doubts": ["ωB97M-V's energy of Mo(CH2CHCH2)4 → Mo(CH2CHCH2)3 + CH2CHCH2 is 32 kJ/mol below CCSD(T)'s 255 (both electronic), so the main value is unsure.", "The energy of Mo(CH2CHCH2)4 → Mo(CH2CHCH2)3 + CH2CHCH2 by ωB97M(2) lies 44 kJ/mol outside the other functionals' 199 to 223 (all electronic). Either side may be wrong."]}}, "O2": {"fastest_at_400_°C": "O2 → 2 O", "log10 of a ceiling on the calculated channels' forward rate per second at 200, 300 and 400 °C": {"ωB97M-V": [-48.3, -38.7, -32.0], "PBE0-D3(BJ)": [-49.1, -39.4, -32.5], "r²SCAN-D4": [-51.4, -41.2, -34.1], "ωB97M(2)": [-47.9, -38.4, -31.7], "CCSD(T)": [-45.8, -36.6, -30.2]}}, "NH3": {"fastest_at_400_°C": "NH3 → NH2 + H", "log10 of a ceiling on the calculated channels' forward rate per second at 200, 300 and 400 °C": {"ωB97M-V": [-38.2, -29.6, -23.6], "PBE0-D3(BJ)": [-36.8, -28.6, -22.7], "r²SCAN-D4": [-36.3, -28.1, -22.3], "ωB97M(2)": [-38.4, -29.8, -23.8], "CCSD(T)": [-37.9, -29.4, -23.5]}}}}, "simulated_growth": {"about": "Simulated every 25 °C. Growth is the metal's atoms a nm² in the last cycle, and counts from 0.15. It's unlimited, as in chemical vapour deposition, if it's over 30 or if a dose of the precursor by itself still deposits over a quarter as much after 200 to 1,900 s of it, on the shared steps, which lack any traps or routes that this cycle's add. That deposit may then still be changing, by tenfold or more. What one reactant deposits otherwise is named at about that share, and etching is a net loss of the metal. Such rates assume an endless supply of gas. Self-limited growth needn't be saturated, since the cycle may clear the residues that stop a reactant by itself. A window is where growth is self-limited, the metal's share of the deposit is within 9 at.% of the film's, the precursor doesn't go on depositing with its residues, and no foreign solid is named. One is named only if it's favoured at the end of every dose (in unlimited growth, of the precursor's), among the elements and the incomplete set of compounds, nearly all binary, that were calculated. The face also has to hold over one atom a nm² of each of its foreign elements, even if only in whole ligands, so a solid may be favoured within a window too. Of several, the one that gains most for each of its atoms is named, though another may be more stable. Where the cycles swing, and no solid passes that test in all of them, one that passes it in over half of them is named. All four functionals put every checked deposition from a halide, a carbonyl or RuO4 too far uphill, by about half of its enthalpy's mean size, so a lack of growth, or etching, may be false even where they agree.", "doubt": "As the precursor lands, a ligand already lets go of much of its hold on the metal, so its binding includes that, and its first barriers aren't those of the whole molecule. Whether a search finds such a form is partly chance, and can make similar precursors' binding differ by over 2 eV. The precursor's carbon has no sink in the model's main runs, so any that stays shuts the face, and limits the growth by assumption. A lack of deposition by the precursor alone, or a window's upper end, is therefore no sign that it's stable. In the other limit, if its carbon can also become graphite with no barrier, which may be too easy, the precursor alone first goes on depositing at 225 °C in rev-vdW-DF2. Only bare C atoms and chains become graphite, so any other fragments can jam the face, and delay that by over 100 K. Near or below the simulated amounts of O*, DFT's layers rebuild the face or react, so their saturation is unsure, and a real face may go on reacting. Whether rev-vdW-DF2 has a window rests on which adsorbates are assumed to crowd each other.", "rev-vdW-DF2": {"outcomes": {"50 to 375 °C": "no growth of Mo, with solid MoO2 favoured", "400 to 650 °C": "self-limited growth"}, "°C": [100, 150, 200, 250, 300, 350, 400], "Mo in a cycle": [0, 0, 0, 0, 0, 0, 1.2], "Mo from the precursor alone, with no sink for its carbon": [0, 0, 0, 0, 0, 0, 0], "Mo from the precursor alone, if its residues can form solids, and its carbon graphite, with no barrier": [0, 0, 0.084, 1.9, 22, 280, 2600], "earlier_cycles_that_did_grow_where_the_last_doesn't,_if_ten_or_more": {"275 °C": 12, "300 °C": 12, "325 °C": 13, "350 °C": 14, "375 °C": 21}, "C left in broken ligands by its first dose": [3.5, 3.6, 4.3, 13, 14, 14, 14], "at_375_°C_where_the_cycles_give_no_growth": {"left_on_each_nm2": {"O*": 15, "MoO(CH2CHCH2)*": 2.9}}}, "r²SCAN+rVV10": {"outcomes": {"50 to 425 °C": "no growth of Mo, with solid MoO2 favoured", "450 to 650 °C": "self-limited growth"}, "°C": [100, 150, 200, 250, 300, 350, 400], "Mo in a cycle": [0, 0, 0, 0, 0, 0, 0], "Mo from the precursor alone, with no sink for its carbon": [0, 0, 0.027, 0, 0, 0, 0], "Mo from the precursor alone, if its residues can form solids, and its carbon graphite, with no barrier": [0, 0, 0.06, 0.4, 4.0, 46, 490], "earlier_cycles_that_did_grow_where_the_last_doesn't,_if_ten_or_more": {"300 °C": 12, "325 °C": 13, "350 °C": 13, "375 °C": 14, "400 °C": 16}, "C left in broken ligands by its first dose": [3.8, 4.1, 4.9, 7.4, 14, 14, 14], "at_400_°C_where_the_cycles_give_no_growth": {"left_on_each_nm2": {"O*": 15, "MoO(CH2CHCH2)*": 2.9}}}, "optB88-vdW": {"outcomes": {"50 to 375 °C": "no growth of Mo, with solid MoO2 favoured", "400 to 650 °C": "self-limited growth"}, "°C": [100, 150, 200, 250, 300, 350, 400], "Mo in a cycle": [0, 0, 0, 0, 0, 0, 0.89], "Mo from the precursor alone, with no sink for its carbon": [0.0094, 0, 0, 0, 0, 0, 0], "Mo from the precursor alone, if its residues can form solids, and its carbon graphite, with no barrier": [0.022, 0.072, 1.7, 22, 380, 4200, 31000], "earlier_cycles_that_did_grow_where_the_last_doesn't,_if_ten_or_more": {"375 °C": 11}, "where_the_layer_swings_from_cycle_to_cycle_so_that_the_last_ones'_mean_is_given": "75 °C", "C left in broken ligands by its first dose": [4.6, 5.9, 12, 13, 14, 14, 14], "at_375_°C_where_the_cycles_give_no_growth": {"left_on_each_nm2": {"O*": 16, "MoO(CH2CHCH2)*": 2.9}}}, "RPBE": {"outcomes": {"50 to 325 °C": "no growth of Mo, with solid Mo4O11 favoured", "350 to 650 °C": "self-limited growth"}, "°C": [100, 150, 200, 250, 300, 350, 400], "Mo in a cycle": [0, 0, 0, 0, 0, 0.52, 0.92], "Mo from the precursor alone, with no sink for its carbon": [0, 0, 0, 0, 0, 0, 0], "Mo from the precursor alone, if its residues can form solids, and its carbon graphite, with no barrier": [0.081, 0.13, 0.21, 0.32, 0.45, 0.63, 0.85], "still_changing_in_the_last_cycle": "350 °C", "earlier_cycles_that_did_grow_where_the_last_doesn't,_if_ten_or_more": {"300 °C": 27, "325 °C": 56}, "C left in broken ligands by its first dose": [7.8, 7.1, 7.8, 9.0, 11, 11, 11], "at_325_°C_where_the_cycles_give_no_growth": {"left_on_each_nm2": {"O*": 14, "MoO(CH2CHCH2)*": 2.9}}}, "rev-vdW-DF2, if every adsorbate crowds every other": {"50 °C": "no growth of Mo", "75 to 200 °C": "no growth of Mo, with solid C favoured", "225 to 650 °C": "no growth of Mo, with solid MoO2 favoured"}}, "one_simulated_cycle": {"about": "Cycle 100 of rev-vdW-DF2's simulation at 400 °C, on each nm². Only the largest amounts are given.", "doses": [{"dose": "Mo(CH2CHCH2)4", "gases_given_off_less_taken_up": {"H2(g)": 12, "Mo(CH2CHCH2)4(g)": -1.2, "CO2(g)": 0.42, "CO(g)": 0.21}, "left_after_its_purge": {"O*": 14, "C2*": 6.0, "C*": 1.4, "MoO(CH2CHCH2)*": 0.064}}, {"dose": "O2", "gases_given_off_less_taken_up": {"O2(g)": -14, "CO2(g)": 13, "CO(g)": 0.054}, "left_after_its_purge": {"O*": 15, "MoO(CH2CHCH2)*": 0.064}}, {"dose": "NH3", "gases_given_off_less_taken_up": {"O2(g)": 0.04}, "left_after_its_purge": {"O*": 15, "MoO(CH2CHCH2)*": 0.064}}]}, "simulated_window_up_to_400_°C": {"rev-vdW-DF2": "400 °C", "r²SCAN+rVV10": "none", "optB88-vdW": "400 °C", "RPBE": "350 to 400 °C", "agreement": "The functionals disagree on whether there is one.", "rev-vdW-DF2, if every adsorbate crowds every other": "none", "rev-vdW-DF2, if the steps whose tops weren't found have no barrier": "400 °C", "what the precursor's own deposition leaves of each window if its carbon can also become graphite with no barrier": {"rev-vdW-DF2": "none", "optB88-vdW": "none", "RPBE": "none"}, "caveat": "Within rev-vdW-DF2's window, a long dose of the precursor by itself favours solid C. It might go on decomposing on that solid, which the model can't show, so a real window may end far lower.", "solids_within_a_cycle": "At 400 °C rev-vdW-DF2 favours solid C after Mo(CH2CHCH2)4, by 0.46 eV an atom; and MoO2 after O2, by 1.51 eV an atom; and MoO2 after NH3, by 1.24 eV an atom. The model keeps such atoms on top, for another dose to remove, so a real film may be less pure, or that solid."}}